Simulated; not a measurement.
{"formula": "Cu2CrF6", "space_group": "Pnnm", "property": "band gap", "method": {"name": "HSE06, without phonons or spin–orbit coupling", "program": "dft", "known_error": "In our tests on 44 magnetic insulators of 3d metals, HSE06 missed the measured gap, mostly an edge of absorption, by 0.7 eV on average, and was usually too wide."}, "notes": ["The least direct gap is taken within one spin.", "HSE06's band edges were sought on its k-mesh, at points where the ground state's bands lie at or near their edges, and where its own levels pointed to a narrower gap. So a place that symmetry doesn't fix is usually taken from those bands, and is only rough.", "HSE06 can hold up moments and open a false gap in a compound that is really a metal, as many with one d electron or a mixed valence are.", "Coordinates of k are in the reciprocal axes of the conventional cell.", "The remaining notes are on the crystal's structure and ground state.", "r²SCAN+U can choose the wrong magnetic order, or give one to a crystal that really has none."], "caution": "The crystal's structure or ground state is in some doubt; see the notes after the results.", "values": {"band_gap_eV": 0.38, "gap_type": "indirect, but nearly direct", "valence_top_at": "Γ", "conduction_bottom_at": "near k = (0, 0.33, 0)", "least_direct_gap_eV": 0.39, "least_direct_gap_at": "Γ", "sizes_of_the_largest_moments_within_atomic_spheres_μB": {"Cr": 2.45, "Cu": 0.44}}, "structure": {"cell": {"a": 4.834, "b": 5.506, "c": 8.581}, "sites": [["Cu", "4e", 0, 0, 0.1892], ["Cr", "2c", 0, 0.5, 0], ["F", "4g", 0.1734, 0.1829, 0], ["F", "8h", 0.235, 0.6321, 0.1584]], "relaxed_in": "r²SCAN+U (U = 1 eV on Cr)", "starting_structure": "a calculated one from the Alexandria database"}, "ground_state": {"method": "r²SCAN+U", "program": "dft", "energy_above_hull_meV_per_atom": 67, "band_gap_eV": 0.0, "magnetic_order": "ferrimagnetic", "kind_of_order_is_decided_in_this_method": false}, "notes_on_the_results": {"notes": ["Both edges belong to the majority spin.", "The remaining notes are on the crystal's structure and ground state.", "The magnetic order is undecided, since the lowest states are too close to rank with confidence.", "The crystal comes out as a metal with its U, which suits insulators: a U favours moments, and an order of charges or orbitals that would open a gap can be missed."]}, "run_times": {"this_property": ["HSE06 single point with band energies, 3 runs (18 atoms, 90 k-points, spin-polarised): from 80 s to 1.9 min (both of those: bands at 9 k-points) on 16 vCPUs (AMD EPYC), summing to 4.7 min.", "PBEsol+U single point, 2 runs (18 atoms, 18 k-points, spin-polarised): 8 to 9 s each on 4 vCPUs (AMD EPYC).", "PBEsol+U search for the lowest filling of the orbitals (18 atoms, 18 k-points, spin-polarised, light settings): 21 s on 4 vCPUs (AMD EPYC).", "Together these used 78 vCPU-minutes."]}}